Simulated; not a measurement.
{"title": "Later ligand exchange, on hydroxylated α-Al₂O₃(0001), with 15.3 bridging OH per nm²: first AlH₃(NMe₃) binds at O–H and loses H as H₂; and in this step the grafted group loses H as H₂ to another O–H", "sort": "later ligand exchange", "process": "Steps of this sort occur in a precursor's half-cycle of atomic layer deposition. These molecules and this surface are one of many combinations that were calculated for comparison, and need not be a working process.", "equation": "O–H* + O–AlH₂(NMe₃)* → (O)₂AlH(NMe₃)* + H₂", "notation": "A star marks what is bound to the surface. The atoms before a grafted atom count the surface's hydrogens that its ligands have taken, and it may be bonded to more. NMe₃ is trimethylamine.", "surface": "hydroxylated α-Al₂O₃(0001), with 15.3 bridging OH per nm², carrying the product of O–H* + AlH₃(NMe₃) → O–AlH₂(NMe₃)* + H₂. Its Al atom is bonded to one O and one OH of the face's own", "molecules": ["AlH₃(NMe₃), trihydrido(trimethylamine)aluminium", "H₂, hydrogen"], "series": [{"series": "on several surfaces: first AlH₃(NMe₃) binds at X–H and loses H as H₂; and in this step the grafted group loses H as H₂ to another X–H", "what_changes": "the surface", "here": "hydroxylated α-Al₂O₃(0001), with 15.3 bridging OH per nm²"}, {"series": "on hydroxylated α-Al₂O₃(0001), with 15.3 bridging OH per nm²: first a precursor of Al binds at O–H and loses H as H₂; and in this step the grafted group loses H as H₂ to another O–H", "what_changes": "the rest of the precursor", "here": "AlH₃(NMe₃)"}, {"series": "on hydroxylated α-Al₂O₃(0001), with 15.3 bridging OH per nm²: AlH₃(NMe₃) loses one H after another, the first as it arrives from the gas", "what_changes": "the number of ligands already lost", "here": 1}], "method": {"slab": "The slab was cut from the bulk crystal, with 4 Al–O₃–Al layers, of which the lowest is held. Each outer Al was replaced by three H. Its back is bare and relaxed. The cell has r²SCAN+rVV10's own lattice constants. For this record DFT relaxed all but the 35 held atoms of the slab's 169 (Al₅₀C₃H₃₁NO₈₄), in a periodic cell of 12.58 by 12.58 Å at 120° (1.37 nm²) that is 25 Å high. Any DFT that went into making the slab beforehand, as for its lattice constants, was done in our DFT code, another plane-wave PAW code.", "dft": "Plane-wave PAW DFT in VASP 6.6.1, with a cutoff of 500 eV, the Γ point alone, Gaussian smearing of 0.01 eV and a dipole correction. Each gas is one molecule in a box, at the same cutoff. The PAW datasets are VASP's Al, C_GW_new, H_GW, N_GW_new and O_GW_new, whose projectors are applied in real space on slabs. Structures were converged on r²SCAN+rVV10's own forces, to 0.03 eV/Å unless a doubt says otherwise, by our optimiser, in which a learned potential only chooses the next point. Each energy is then a single point from a fresh start, with its total moment held at a whole number. Where a closed shell on a slab had orbitals that polarise easily, or a narrow gap, a start with opposed moments was tried too, and a triplet if that won, if the gap was narrow or, in r²SCAN+rVV10, if one atom had filled and empty levels close together. A molecule with a small gap was tried at other total moments. Other methods began from r²SCAN+rVV10's moments, and on a slab kept an open shell's total. The lowest state is given, and that search can miss a lower one. The values in HSE06-D3(BJ), rev-vdW-DF2 and RPBE are such single points on r²SCAN+rVV10's structures, and not those methods' own minima or saddles. RPBE has no dispersion term, so can put a state that dispersion binds, as it does a large adsorbed molecule, far too high. Short launches in RPBE start each run, seed its spins, and print the charges of r²SCAN+rVV10's orbitals, which they then hold still. Their energies and forces, of which VASP can warn, aren't used.", "search": "Paths were searched with the potential PET-MAD (PET-MAD-S 1.6, learned from r²SCAN without spin), with D3(BJ) added. From 18 choices of reacting atoms it relaxed 219 poses with the bonds half made, tried to climb from 32 of them to saddles, and drove the bonds from 20 other starts, and found 44 paths, repeats included. The choices were of these sorts: at an OH bonded to three Al, with that group's own hydrogen; at an OH bonded to two Al, with that group's own hydrogen; at an OH bonded to three Al, with the proton of a neighbour, an OH bonded to two Al; at an OH bonded to two Al, with the proton of a neighbour, an OH bonded to two Al. A second learned potential made 170 further searches for saddles. 7 of the lowest paths were then tried in DFT. The record gives one that runs downhill from the gas if there is one, and otherwise the lowest, preferring those without side reactions. Each saddle has a negative curvature in DFT, and was followed down on both sides. A lower path, or another reaction altogether, may exist.", "zero_point_terms": "They are harmonic, from the vibrations of 11 atoms at and around the reacting bonds, with all the others held. Each is for r²SCAN+rVV10's own states, and needn't suit a method whose value is between others. DFT's are from central differences of 0.03 Å, which soften the turning of an X–H, so that a free H₂'s or HF's reads up to about 200i cm⁻¹. "}, "known_errors": ["This sort of step missed our check against measurements. Against 4 measured apparent activation energies, of silanes with silica's OH and of water with Al–CH₃, with zero-point terms added, r²SCAN+rVV10 was off by 0.27 eV on average (31% of their mean size), and too low in 2. On the same structures the error was 0.26 eV (30%) in HSE06-D3(BJ), 0.28 eV (33%) in rev-vdW-DF2, 0.48 eV (56%) in RPBE. Of 5 differences over 0.3 eV between those cases, r²SCAN+rVV10 had the right sign in 3, and was off by 0.45 eV (55%) on average. One reference was measured in supercritical CO₂, and one is our slope through two measured rates. No barrier of a metal precursor, or on a nitride, was checked. As a rough test of energies, one molecule's ligand exchanges in r²SCAN+rVV10 released this share of a whole cycle's measured heat, which includes the film's condensation: 72% for Al₂O₃. These checks, and any counts of repeated searches, are from calculations in our DFT code, another code. On our DFT code's structures for 81 cases, VASP's barriers and energies differed from that code's by a mean 0.016 eV in r²SCAN+rVV10 (1.4% of their mean size), by 0.009 eV or less in HSE06-D3(BJ) and RPBE (under 1%), and by 0.031 eV in rev-vdW-DF2 (3%). In the 38 quickest of 64 cases that were repeated whole, r²SCAN+rVV10's values differed by a median 0.013 eV (1%). But three of those searches ended with another path or site, and had values up to fourfold, or 1.5 eV, apart.", "In 97 random steps of this kind, searched with one potential, a second search with twice the tries found a path more than 0.1 eV lower, or one with no barrier, in 16, where barriers averaged 0.9 eV. Three slower ones hadn't ended, and neither search can find a mechanism that wasn't among its routes.", "In our DFT code, a finer k-mesh moved barriers and reaction energies by under 0.01 eV on average (under 1%), and by 0.17 eV at most.", "Energies are electronic ones, extrapolated to no smearing, with no zero-point, thermal or entropy terms and no spin–orbit coupling. They hold for this slab and coverage, and the slab's size wasn't varied for this case."], "reacting_bonds": {"site_and_mechanism": "at an OH bonded to two Al, with that group's own hydrogen", "bonds_to_form": ["H140–H156", "Al154–O121"], "bonds_to_break": ["O121–H140", "Al154–H156"]}, "outcome": "One saddle was found on the path.", "values": [{"quantity": "barrier", "definition": "The energy of the saddle less that of the surface before the step.", "eV": {"r²SCAN+rVV10": 0.59, "HSE06-D3(BJ)": 0.7, "rev-vdW-DF2": 0.61, "RPBE": 0.75}, "agreement": "The slab's 3 methods with dispersion span 0.11 eV, or 19% of r²SCAN+rVV10's value.", "zero_point_term_to_add_eV": {"r²SCAN+rVV10": -0.13}}, {"quantity": "reverse barrier", "definition": "The energy of the saddle less that of the path's end.", "eV": {"r²SCAN+rVV10": 0.89, "HSE06-D3(BJ)": 0.93, "rev-vdW-DF2": 0.96, "RPBE": 1.16}, "agreement": "The slab's 3 methods with dispersion span 0.07 eV, or 8% of r²SCAN+rVV10's value.", "zero_point_term_to_add_eV": {"r²SCAN+rVV10": 0.05}}, {"quantity": "reaction energy", "definition": "The energy of the products apart less that of the surface before the step. It's negative where the step releases energy. The surface after was relaxed from this path's end, and may not be in its lowest form.", "eV": {"r²SCAN+rVV10": -0.2, "HSE06-D3(BJ)": -0.11, "rev-vdW-DF2": -0.26, "RPBE": -0.43}, "agreement": "The slab's 3 methods with dispersion agree on the sign, and span 0.15 eV, or 75% of r²SCAN+rVV10's value. RPBE, without dispersion, has the same sign as r²SCAN+rVV10.", "zero_point_term_to_add_eV": {"r²SCAN+rVV10": -0.24}}, {"quantity": "reaction energy to the lowest product found", "definition": "The same equation's energy, to the lowest product of a separate search over sites and conformers, which a learned potential proposed and DFT relaxed. No path to that product was calculated. This case's series take this value. Its route or site, before it relaxed: with the Al set on three O of the face's, in a search over the places beside its anchor. In it O128 is bonded to H150, Al109 and Al100; O133 is bonded to Al154, Al107 and Al105; Al154 is bonded to H156, O133, O114, O122 and N158.", "eV": {"r²SCAN+rVV10": -0.54, "HSE06-D3(BJ)": -0.45, "rev-vdW-DF2": -0.56, "RPBE": -0.63}, "agreement": "The slab's 3 methods with dispersion agree on the sign, and span 0.11 eV, or 20% of r²SCAN+rVV10's value. RPBE, without dispersion, has the same sign as r²SCAN+rVV10."}, {"quantity": "reaction energy before anything leaves", "definition": "The energy of the path's end less that of the surface before the step.", "eV": {"r²SCAN+rVV10": -0.3, "HSE06-D3(BJ)": -0.22, "rev-vdW-DF2": -0.35, "RPBE": -0.41}, "agreement": "The slab's 3 methods with dispersion agree on the sign, and span 0.13 eV, or 43% of r²SCAN+rVV10's value. RPBE, without dispersion, has the same sign as r²SCAN+rVV10.", "zero_point_term_to_add_eV": {"r²SCAN+rVV10": -0.18}}, {"quantity": "desorption energy of what leaves", "definition": "The energy of the products apart less that of the path's end. It includes the surface's relaxation afterwards, and no barrier to it was searched for.", "eV": {"r²SCAN+rVV10": 0.09, "HSE06-D3(BJ)": 0.12, "rev-vdW-DF2": 0.1, "RPBE": -0.02}, "agreement": "The slab's 3 methods with dispersion agree on the sign, and span 0.03 eV.", "zero_point_term_to_add_eV": {"r²SCAN+rVV10": -0.06}}], "rate_constants": {"about": "log₁₀ of rates in s⁻¹ over one saddle at one site, by harmonic transition-state theory. Each takes its method's energies, and r²SCAN+rVV10's quantum vibrations of the atoms that the zero-point terms cover, with those under 50 cm⁻¹ raised to that. The spread is that of the methods with dispersion. It isn't the whole error, since tunnelling, other paths, anharmonic motion and the other atoms' entropy are left out. None is given where a barrier is too low for the theory, or from a molecule that the method binds by under 3kT. They haven't been checked against measurements, and aren't rates of growth or etching.", "tables": [{"of": "From the surface before the step over the saddle.", "rates": [{"celsius": 100, "log10_per_second": {"r²SCAN+rVV10": 6.5, "HSE06-D3(BJ)": 5.0, "rev-vdW-DF2": 6.2, "RPBE": 4.4}, "spread_in_decades": 1.5}, {"celsius": 200, "log10_per_second": {"r²SCAN+rVV10": 7.9, "HSE06-D3(BJ)": 6.7, "rev-vdW-DF2": 7.7, "RPBE": 6.2}, "spread_in_decades": 1.2}, {"celsius": 300, "log10_per_second": {"r²SCAN+rVV10": 8.8, "HSE06-D3(BJ)": 7.8, "rev-vdW-DF2": 8.6, "RPBE": 7.4}, "spread_in_decades": 1.0}, {"celsius": 400, "log10_per_second": {"r²SCAN+rVV10": 9.4, "HSE06-D3(BJ)": 8.6, "rev-vdW-DF2": 9.3, "RPBE": 8.3}, "spread_in_decades": 0.8}]}]}, "notes": ["HSE06-D3(BJ)'s exact exchange is on VASP's coarser grid (PRECFOCK = Fast). "], "states": {"about": "All of these are r²SCAN+rVV10's, unless a key names another method. An atom's number is its place in the cell, and a bonded neighbour is any atom within about 1.3 times the sum of the covalent radii, which at a saddle can be a mere contact. Energies count from the surface before the step, with any arriving gas far away. An imaginary wavenumber is from DFT's curvature along a direction that the optimiser's model gave, so its size is roughly a lower limit. Stiff vibrations are the harmonic ones above 1300 cm⁻¹, of the atoms around the reacting bonds alone. A slab's gap and edges are those of the whole thin slab at its k-points, surface states and underside included, so they aren't the material's own. Where a molecule has no bound empty level, its LUMO is a state of its box. The dipole is the whole cell's, and is positive where its positive end is on top. Bader's charges are from VASP's smooth valence density, in basins that critic2 found, and in tests lay up to 0.23 e from those of our DFT code (about 6% of Si's, and 10% of H's). ", "in_order": [{"state": "the surface before the step", "is": "a minimum", "energy_eV": 0.0, "lengths_Å": {"H140–H156": 1.55, "Al154–O121": 2.88, "O121–H140": 0.98, "Al154–H156": 1.63}, "stiff_vibrations_per_cm": [1686, 1718, 3375, 3394], "bonded_neighbours_Å": {"O121": "H140 0.98, Al107 1.81, Al100 1.90", "H140": "O121 0.98", "Al154": "H155 1.63, H156 1.63, O114 1.79, O128 2.00, N158 2.15", "H156": "Al154 1.63"}, "bader_charges_e": {"O121": -1.52, "H140": 0.64, "Al154": 2.37, "H156": -0.72}, "gap_eV": {"r²SCAN+rVV10": 5.01, "HSE06-D3(BJ)": 5.66}, "band_edges_from_the_vacuum_eV": {"r²SCAN+rVV10": {"highest_filled": -5.55, "lowest_empty": -0.54}, "HSE06-D3(BJ)": {"highest_filled": -6.3, "lowest_empty": -0.64}}, "dipole_e_Å": 0.86}, {"state": "the path's start", "is": "a minimum", "energy_eV": 0.0, "lengths_Å": {"H140–H156": 1.55, "Al154–O121": 2.88, "O121–H140": 0.98, "Al154–H156": 1.63}}, {"state": "the saddle", "is": "a saddle", "energy_eV": 0.59, "lengths_Å": {"H140–H156": 1.04, "Al154–O121": 2.04, "O121–H140": 1.21, "Al154–H156": 1.85}, "angles_deg": {"O121–H140–H156": 153, "Al154–H156–H140": 75, "H140–O121–Al154": 64, "H156–Al154–O121": 69}, "imaginary_wavenumber_per_cm": 971, "stiff_vibrations_per_cm": [1653, 1698, 1778, 3441], "bonded_neighbours_Å": {"O121": "H140 1.21, Al107 1.84, Al100 1.97, Al154 2.04", "H140": "O121 1.21, Al154 1.86", "Al154": "H155 1.63, H156 1.85, H140 1.86, O114 1.79, O128 1.96, O121 2.04, N158 2.14", "H156": "Al154 1.85"}, "bader_charges_e": {"O121": -1.53, "H140": 0.42, "Al154": 2.41, "H156": -0.54}, "gap_eV": {"r²SCAN+rVV10": 4.66, "HSE06-D3(BJ)": 5.12}, "dipole_e_Å": 0.84}, {"state": "the path's end", "is": "a minimum", "energy_eV": -0.3, "lengths_Å": {"H140–H156": 0.75, "Al154–O121": 1.77, "O121–H140": 3.75, "Al154–H156": 4.41}, "stiff_vibrations_per_cm": [1795, 3483, 4289], "bonded_neighbours_Å": {"O121": "Al154 1.77, Al107 1.80, Al100 1.98", "H140": "H156 0.75", "Al154": "H155 1.61, O121 1.77, O114 1.78, O128 2.01, N158 2.22", "H156": "H140 0.75"}, "bader_charges_e": {"O121": -1.64, "H140": 0.04, "Al154": 2.4, "H156": -0.05}, "gap_eV": {"r²SCAN+rVV10": 4.86, "HSE06-D3(BJ)": 5.47}, "dipole_e_Å": 0.97}, {"state": "the surface after the step", "is": "a minimum", "lengths_Å": {"Al154–O121": 1.77}, "stiff_vibrations_per_cm": [1795, 3483], "bonded_neighbours_Å": {"O121": "Al154 1.77, Al107 1.80, Al100 1.98", "Al154": "H155 1.61, O121 1.77, O114 1.78, O128 2.01, N158 2.23"}, "bader_charges_e": {"O121": -1.64, "Al154": 2.4}, "gap_eV": {"r²SCAN+rVV10": 4.78, "HSE06-D3(BJ)": 5.38}, "band_edges_from_the_vacuum_eV": {"r²SCAN+rVV10": {"highest_filled": -5.27, "lowest_empty": -0.49}, "HSE06-D3(BJ)": {"highest_filled": -6.04, "lowest_empty": -0.66}}, "dipole_e_Å": 0.97}, {"state": "the leaving gas", "is": "a molecule of H₂", "lengths_Å": {"H140–H156": 0.74}, "stiff_vibrations_per_cm": [4375], "bonded_neighbours_Å": {"H140": "H156 0.74", "H156": "H140 0.74"}, "bader_charges_e": {"H140": 0.03, "H156": -0.03}, "homo_lumo_gap_eV": {"r²SCAN+rVV10": 10.86, "HSE06-D3(BJ)": 11.46}}]}, "structures": {"about": "Positions in Å of the reacting groups and the atoms that hold them, with the vacuum along +z. The slab is periodic in its plane, so two bonded atoms may be printed a cell apart. The minima and saddles are r²SCAN+rVV10's.", "the path's start": "Al100 1.77 5.21 11.37; Al107 -0.92 4.67 11.71; O114 1.69 6.57 12.73; O121 0.64 4.18 12.50; O128 3.27 4.65 12.68; H140 0.83 4.24 13.46; Al154 2.43 5.74 14.13; H155 3.87 6.10 14.79; H156 1.60 4.49 14.79; N158 1.55 6.96 15.67", "the saddle": "Al100 1.77 5.23 11.29; Al107 -0.87 4.67 11.75; O114 1.59 6.60 12.63; O121 0.68 4.33 12.67; O128 3.20 4.65 12.64; H140 1.11 3.73 13.64; Al154 1.90 5.39 13.91; H155 3.08 5.96 14.89; H156 1.65 3.67 14.53; N158 0.50 5.81 15.48", "the path's end": "Al100 1.76 5.20 11.29; Al107 -0.85 4.67 11.75; O114 1.63 6.59 12.72; O121 0.66 4.29 12.66; O128 3.17 4.65 12.59; H140 0.54 1.32 14.93; Al154 1.67 5.19 13.81; H155 2.56 4.63 15.03; H156 0.89 1.22 15.59; N158 0.31 5.85 15.45"}, "run_times": ["search for the lowest product with the learned potential PET-MAD and D3(BJ), 2 runs (169 to 171 atoms): 578 to 767 s each on 16 vCPUs (Intel Xeon).", "first guesses at the step's saddles with the learned potential PET-MAD and D3(BJ), 2 runs (169 to 171 atoms): 414 to 591 s each on 16 vCPUs (Intel Xeon).", "relaxations with a learned potential, and not DFT, 2 runs (167 to 169 atoms): 28 to 48 s each on one shared H100.", "checks of the proposed structures with the learned potential PET-MAD and D3(BJ), 3 runs (169 to 171 atoms): 45 to 193 s each on 8 vCPUs (AMD EPYC).", "r²SCAN+rVV10 relaxation in VASP, with the learned potential PET-MAD choosing the steps, 13 runs (154 to 169 atoms): 354 to 965 s each on 32 vCPUs (AMD EPYC, Intel Xeon).", "r²SCAN+rVV10 single point in VASP, after a rough start in RPBE, 16 runs (154 to 169 atoms): 267 to 499 s each on 32 vCPUs (AMD EPYC, Intel Xeon).", "r²SCAN+rVV10 relaxation of a molecule in VASP, with the learned potential PET-MAD choosing the steps, 2 runs (2 to 17 atoms): 51 to 1,296 s each on 8 vCPUs (AMD EPYC, Intel Xeon).", "r²SCAN+rVV10 single point of a molecule in VASP, after a rough start in RPBE, 2 runs (2 to 17 atoms): 68 to 135 s each on 8 vCPUs (AMD EPYC, Intel Xeon).", "relaxations with the learned potential PET-MAD and D3(BJ), 2 runs (167 to 169 atoms): 242 to 346 s each on 16 vCPUs (AMD EPYC, Intel Xeon).", "search for the step's paths with the learned potential PET-MAD and D3(BJ) (169 atoms): 7,814 s on 16 vCPUs (AMD EPYC).", "searches for saddles and their ends with a learned potential, and not DFT, 3 runs (169 atoms): 27 to 283 s each on one shared H100.", "turning groups about their bonds, with no energies: 3 s on 4 vCPUs (AMD EPYC).", "r²SCAN+rVV10 search for saddles and their ends in VASP, with the learned potential PET-MAD choosing the steps (169 atoms): 12,587 s on 32 vCPUs (AMD EPYC).", "rev-vdW-DF2 single point in VASP, after a rough start in RPBE, 5 runs (167 to 169 atoms): 256 to 387 s each on 16 vCPUs (Intel Xeon).", "RPBE single point in VASP, after a rough start in RPBE, 5 runs (167 to 169 atoms): 197 to 299 s each on 16 vCPUs (AMD EPYC, Intel Xeon).", "HSE06-D3(BJ) single point in VASP, after a rough start in RPBE, 5 runs (167 to 169 atoms): 748 to 1,729 s each on 32 vCPUs (AMD EPYC, Intel Xeon).", "rev-vdW-DF2 single point of a molecule in VASP, after a rough start in RPBE (2 atoms): 32 s on 8 vCPUs (AMD EPYC).", "RPBE single point of a molecule in VASP, after a rough start in RPBE (2 atoms): 17 s on 8 vCPUs (AMD EPYC).", "HSE06-D3(BJ) single point of a molecule in VASP, after a rough start in RPBE (2 atoms): 23 s on 8 vCPUs (AMD EPYC).", "r²SCAN+rVV10 force constants by finite differences in VASP, 4 runs (167 to 169 atoms): 5,486 to 8,623 s each on 32 vCPUs (AMD EPYC, Intel Xeon).", "r²SCAN+rVV10 force constants by finite differences in VASP (2 atoms): 255 s on 8 vCPUs (AMD EPYC)."]}